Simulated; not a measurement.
{"formula": "Pd2AlSn4", "space_group": "R-3m", "property": "plasma frequency and Fermi velocity", "method": {"name": "r²SCAN", "program": "The DFT code and BoltzTraP2 26.3.1", "known_error": "In our tests on 28 metals, its plasma frequencies missed the measured ones by 13% in the median and were mostly too high, most of all in the magnets Fe and FeSn, at 1.7 and 2.6 times the measured."}, "notes": ["BoltzTraP2 interpolated the bands from 391 irreducible k-points. The sums over the Fermi surface are at 300 K, without spin–orbit coupling. The plasma frequency is Drude's, unscreened. All electrons are taken to have one mean free path λ, which isn't calculated. Correlations that make electrons heavier are left out.", "The remaining notes are on the crystal's structure and ground state.", "r²SCAN puts grey tin, the reference for Sn, about 0.1 eV per atom too far below white tin, the metal (against the real difference in Mehl et al., arXiv:2010.07168). So a metal's formation energy can be about 0.1 eV too high for each Sn atom, as our fit to measured intermetallics also finds, with a wide scatter. That changes its energy above the hull only where elemental Sn is a competing phase."], "structure": {"cell": {"a": 4.483, "c": 26.512}, "sites": [["Pd", "6c", 0, 0, 0.0954], ["Al", "3a", 0, 0, 0], ["Sn", "6c", 0, 0, 0.202], ["Sn", "6c", 0, 0, 0.3855]], "relaxed_in": "r²SCAN", "starting_structure": "a calculated one from the Alexandria database"}, "values": {"plasma_frequency_eV": 5.38, "rms_fermi_velocity_1e5_m_per_s": 8.15, "resistivity_times_mean_free_path_1e-16_ohm_m2": 14.6, "lowest_plasma_frequency_eV": 5.04, "highest_plasma_frequency_eV": 5.54, "resistivity_times_mean_free_path_along_best_axis_1e-16_ohm_m2": 13.9, "resistivity_times_mean_free_path_along_worst_axis_1e-16_ohm_m2": 16.3}, "ground_state": {"method": "r²SCAN", "program": "dft", "energy_above_hull_meV_per_atom": 100, "magnetic_order": "none"}, "notes_on_the_results": {"notes": ["The plasma frequency is 5.54 eV in the ab plane and 5.04 along c, with a root mean square of 5.38. On their own k-mesh, these sums have 0.37 states per eV and atom at the Fermi level.", "The resistivity times λ is 13.9 × 10⁻¹⁶ Ω m² in the ab plane and 16.3 along c, with a harmonic mean of 14.6."]}, "run_times": {"this_property": ["r²SCAN single point with band energies, 2 runs (7 atoms, 338 k-points): 18 s (bands at 60 k-points) and 25 s (bands at 144 k-points) on 4 vCPUs (AMD EPYC).", "r²SCAN single point with band energies, 3 runs (7 atoms, 338 k-points): from 11 s (bands at 320 k-points) to 26 s (bands at 391 k-points) on 16 vCPUs, summing to 48 s.", "BoltzTraP2, band interpolation and Boltzmann transport, 3 runs (7 atoms, 6 bands): from 9 s (60 irreducible k-points) to 14 s (391 irreducible k-points) on 4 vCPUs (AMD EPYC), summing to 34 s.", "Together these used 18 vCPU-minutes."]}}